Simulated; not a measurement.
{"formula": "MoCr3B4", "space_group": "Imm2", "property": "electric field gradients and quadrupole couplings", "method": {"name": "r²SCAN", "program": "dft", "known_error": "In our tests on 74 crystals, none a known magnet or with a U, 83 quadrupole couplings lay typically 10% from the measured ones, but small ones can be far off, and in four salts with nearly degenerate d orbitals Fe's Mössbauer splittings were mostly 1.6 to 3 times too large."}, "notes": ["The gradients are for atoms at rest. Vzz is the tensor's principal value of largest size. A coupling is the size of eQVzz/h, for the isotope's tabulated quadrupole moment Q (Stone, IAEA, INDC(NDS)-0833, 2021). A site's number counts its element's sites in the structure's order.", "The gradients are those of the magnetic state, whose order, uneven filling of the orbitals or slight distortion can give a site a gradient or an asymmetry that the structure's symmetry forbids. Where it makes a site's atoms differ, the largest is given. An NQR line leaves out the hyperfine field of that order, which would split it.", "The remaining notes are on the crystal's structure and ground state.", "r²SCAN puts the magnetic metals Cr, Fe and Co too low in energy beside many of their compounds, so one that has been made can seem unstable, most of all where that element is among its competing phases.", "r²SCAN can give a metal moments that are too large, or that the real one lacks, and can choose the wrong order."], "caution": "Some of these results are doubtful; see the notes after them.", "structure": {"cell": {"a": 2.973, "b": 2.986, "c": 16.004}, "sites": [["Mo", "2a", 0, 0, 0], ["Cr", "2a", 0, 0, 0.3934], ["Cr", "2b", 0, 0.5, 0.2533], ["Cr", "2b", 0, 0.5, 0.6485], ["B", "2a", 0, 0, 0.5488], ["B", "2a", 0, 0, 0.8529], ["B", "2b", 0, 0.5, 0.1126], ["B", "2b", 0, 0.5, 0.7903]], "relaxed_in": "r²SCAN", "starting_structure": "a calculated one from the Open Quantum Materials Database"}, "values": {"sites": {"Mo": {"Vzz_1e21_V_per_m2": -1.55, "asymmetry": 0.03, "isotope": "95Mo", "quadrupole_coupling_size_MHz": 0.822, "highest_NQR_line_MHz": 0.247}, "Cr1": {"Vzz_1e21_V_per_m2": -0.67, "asymmetry": 0.29, "isotope": "53Cr", "quadrupole_coupling_size_MHz": 2.44, "highest_NQR_line_MHz": 1.24}, "Cr2": {"Vzz_1e21_V_per_m2": -2.23, "asymmetry": 0.58, "isotope": "53Cr", "quadrupole_coupling_size_MHz": 8.07, "highest_NQR_line_MHz": 4.25}, "Cr3": {"Vzz_1e21_V_per_m2": 1.74, "asymmetry": 0.95, "isotope": "53Cr", "quadrupole_coupling_size_MHz": 6.29, "highest_NQR_line_MHz": 3.59}, "B1": {"Vzz_1e21_V_per_m2": -0.32, "asymmetry": 0.53, "Vzz_axis": "along b", "isotope": "11B", "quadrupole_coupling_size_MHz": 0.311, "highest_NQR_line_MHz": 0.162}, "B2": {"Vzz_1e21_V_per_m2": 0.15, "asymmetry": 0.16, "Vzz_axis": "along b", "isotope": "11B", "quadrupole_coupling_size_MHz": 0.149, "highest_NQR_line_MHz": 0.075}, "B3": {"Vzz_1e21_V_per_m2": -0.12, "asymmetry": 0.14, "Vzz_axis": "at 75° to its shortest bond (to B)", "isotope": "11B", "quadrupole_coupling_size_MHz": 0.119, "highest_NQR_line_MHz": 0.06}, "B4": {"Vzz_1e21_V_per_m2": -0.07, "asymmetry": 0.29, "Vzz_axis": "at 66° to its shortest bond (to B)", "isotope": "11B", "quadrupole_coupling_size_MHz": 0.07, "highest_NQR_line_MHz": 0.036}}}, "ground_state": {"method": "r²SCAN", "program": "dft", "energy_above_hull_meV_per_atom": 22, "magnetic_order": "antiferromagnetic"}, "notes_on_the_results": {"notes": ["By Löwdin's projections, B1's p orbital along the axis of Vzz holds 0.91 electrons, and the two across it 0.86 each on average; B2's p orbital along the axis of Vzz holds 0.83 electrons, and the two across it 0.91 each on average; B3's p orbital along the axis of Vzz holds 0.89 electrons, and the two across it 0.87 each on average. These counts move charge from anions to cations, so they compare only between sites with like neighbours, and to about 0.03 electron. In our tests an imbalance of under 0.2 electron followed the gradient poorly.", "At Mo, Cr1, Cr2 and Cr3, a coarser mesh of k-points may change the gradient by up to a quarter, or by 0.04 × 10²¹ V/m² where it is small.", "Where the asymmetry is near 1, Vzz's sign and axis say little."]}, "run_times": {"this_property": ["r²SCAN single point with electric field gradients, 2 runs (16 atoms, spin-polarised): 71 s (672 k-points) and 1.9 min (1,280 k-points) on 16 vCPUs (AMD EPYC).", "r²SCAN single point (16 atoms, 672 k-points, spin-polarised): 89 s on 16 vCPUs (AMD EPYC).", "Together these used 73 vCPU-minutes."]}}